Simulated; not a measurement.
{"formula": "FeCoNiIr", "space_group": "Pmmm", "property": "optical response and colour of a metal", "method": {"name": "r²SCAN", "program": "dft", "known_error": "In our tests on 21 metals, its reflectance near 633 nm missed the measured one by 4 percentage points in the median, but by 19 to 28 in copper, TiN and AuAl₂, and in an earlier test by 38 in VN."}, "notes": ["The spectrum is that of independent particles, without local fields or spin–orbit coupling. The free electrons' damping isn't calculated, but taken as 0.1 eV. The transitions between bands are smeared by 0.1 eV, and their lifetimes, which would smooth peaks and dips, are left out.", "A reflectance is a flat surface's at normal incidence, and the colour is that of its mirror reflection in daylight. They and ε are means over polarisations. The film is free-standing and has that mean ε, and the sunlight is AM1.5G. The sphere is far smaller than the wavelength, and a value for a range is a mean over photon energy.", "These are the figures of the magnetic order that is given, and can change much with that order. The plasma energy and colour can be far off if the moments are false.", "The lowest plasmon is taken as the first energy at which ε₁ rises through zero with an ε₂ under 2, or under 5 if that zero is sharp. The strongest peak of energy loss can lie far higher. Over 8 eV ε₁ often grazes zero, so the plasmon can be many eV wide, and another zero could have counted. Its energy hasn't been tested against measurement.", "The remaining notes are on the crystal's structure and ground state.", "r²SCAN puts the magnetic metals Cr, Fe and Co too low in energy beside many of their compounds, so one that has been made can seem unstable, most of all where that element is among its competing phases.", "r²SCAN can give a metal moments that are too large, or that the real one lacks, and can choose the wrong order."], "values": {"unscreened_plasma_energy_of_free_electrons_eV": 6.23, "least_unscreened_plasma_energy_over_polarisations_eV": 6.1, "polarisation_of_plasmon_and_onset": "none, as they are those of the mean ε", "lowest_plasmon_eV": 21.51, "interband_onset_eV": null, "reflectance_percent": {"450 nm": 60, "550 nm": 66, "633 nm": 66, "650 nm": 66}, "permittivity_at_633_nm": {"ε1": -8.8, "ε2": 33}, "interband_ε2": {"0.5 eV": 63, "0.75 eV": 38, "1 eV": 31, "1.25 eV": 32, "1.5 eV": 33, "2 eV": 32, "3 eV": 20, "5 eV": 6.1}, "plasmonic_quality_−ε1/ε2_at_633_nm": 0.26, "colour_CIELAB": {"L*": 85, "a*": 0, "b*": 4, "C*": 4}, "sunlight_absorbed_by_an_opaque_piece_percent": 32, "daylight_through_a_10_nm_film_percent": 15, "width_of_hyperbolic_range_eV": 0.0, "absorption_of_a_small_sphere_in_water_um2_per_um3": {"400 to 700 nm": 11, "700 to 1350 nm": 4.0}, "mean_interband_ε2_from_800_to_2500_nm": 36}, "structure": {"cell": {"a": 3.565, "b": 3.703, "c": 3.661}, "sites": [["Fe", "1a", 0, 0, 0], ["Co", "1f", 0.5, 0.5, 0], ["Ni", "1d", 0.5, 0, 0.5], ["Ir", "1g", 0, 0.5, 0.5]], "relaxed_in": "r²SCAN", "starting_structure": "a calculated one from the Alexandria database"}, "ground_state": {"method": "r²SCAN", "program": "dft", "energy_above_hull_meV_per_atom": 45, "magnetic_order": "ferromagnetic"}, "notes_on_the_results": {"notes": ["The free electrons' plasma energy is 6.23 eV (6.2 along a, 6.1 along b and 6.4 along c). The mean ε₁ first rises through zero at 7.37 eV, but with an ε₂ of 3.3 that is too damped to count as a plasmon. With such a loss a zero counts only if its width is under a fifth of its energy, and this one's width is 2.88 eV. The lowest zero that is sharp, or has little loss, is the plasmon at 21.51 eV.", "The mean ε₂ of the transitions between bands is already over 1 at 0.3 eV, the lowest energy that is looked at, so no onset is given. A clear window, in which it stays under 1 just above the plasmon, is looked for only where the plasmon lies under 5 eV.", "At 633 nm, depending on the polarisation, it reflects 69% along a, 66% along b and 64% along c, a contrast of 5 points.", "The absorption of a small sphere of it in water has no strong, clear peak between 0.5 and 5 eV, but rises to 86 μm² per μm³ by 5 eV. The sphere's plasmon needs ε₁ near −3.5 and a small ε₂.", "From 1.29 eV to 1.65 eV, ε₁ is negative for one polarisation and positive for another, and that is the widest of several such stretches. But to count as hyperbolic it has to be larger in size than ε₂ in both, and no such range is 0.05 eV wide. Within that stretch it comes nearest at 1.40 eV, where ε is 3.1 + 35i along a, −8.9 + 37i along b and −7.2 + 31i along c."]}, "run_times": {"this_property": ["r²SCAN single point with independent-particle optics (4 atoms, 4,368 k-points, 2,184-point k-mesh for the optics, 76 bands, k·p interpolation between the k-points, spin-polarised): 62 s on 16 vCPUs (AMD EPYC)."]}}